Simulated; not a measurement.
{"formula": "Ag5In4", "space_group": "P-1", "property": "orbital make-up of the electronic states", "method": {"name": "r²SCAN, with Löwdin's projections of the states", "program": "our DFT code", "known_error": "In our tests on 61 crystals, our DFT code and VASP agreed within 0.05 eV on a centre and 1 point on a share nine times in ten, but another choice of orbitals often changes a share by 10 to 60% of itself, and typically moves a centre by 0.1 eV, or by 0.3 for an early metal's d and 0.7 for a metal's p."}, "notes": ["Our DFT code projects the states on free atoms' orbitals, made orthogonal by Löwdin's method, and our own script averages over energy, so counts and shares are approximate.", "A shell's centre is the mean energy of the middle 80% of its filled states, over all its element's atoms, and its marks are the means around their 10% and 90% points. Its count includes its share of the bonds, so a formally empty shell has one too.", "Energies are from the Fermi level, and states are counted down to −12 eV, or −17 for In 5s and In 5p. A shell may have gaps between its marks, so its centre is a mean and needn't be a level. Weight in a distant band can pull a mark far out, and the centre too.", "Densities of states are of both spins, and are converged to about 5%, except beside narrow peaks and in dips. Those at the Fermi level are averaged over about 0.1 eV, so beside a steep edge they take in its tail.", "The rest of the states lies in shells that aren't named, such as most elements' outer s, or in no orbital, as between the atoms. Most metals' empty p shells aren't projected on, so their neighbours' counts and shares take in part of that weight.", "These states are calculated without spin–orbit coupling, which would split In 5p."], "structure": {"cell": {"a": 4.267, "b": 5.142, "c": 9.635, "alpha": 72.06, "beta": 88.01, "gamma": 64.61}, "sites": [["Ag", "1a", 0, 0, 0], ["Ag", "2i", 0.3253, 0.3372, 0.7682], ["Ag", "2i", 0.337, 0.3344, 0.4473], ["In", "2i", 0.0044, 0.9883, 0.3389], ["In", "2i", 0.3331, 0.3328, 0.1124]], "relaxed_in": "r²SCAN", "starting_structure": "a calculated one from the Alexandria database"}, "values": {"filled_shells": {"Ag 4d": {"electrons_per_atom": 9.8, "centre_eV": -5.15, "lower_mark_eV": -6.1, "upper_mark_eV": -4.1}, "In 5s": {"electrons_per_atom": 1.3, "centre_eV": -5.63, "lower_mark_eV": -8.7, "upper_mark_eV": -1.0}, "In 5p": {"electrons_per_atom": 2.3, "centre_eV": -3.51, "lower_mark_eV": -7.3, "upper_mark_eV": -0.6}}, "states_at_the_fermi_level_per_eV_per_atom": 0.32, "mean_states_per_eV_per_atom_in_ranges_from_the_fermi_level": {"−1.5 to 0 eV": 0.32, "−0.3 to 0 eV": 0.32, "0 to 0.3 eV": 0.31, "0 to 1.5 eV": 0.3}, "shares_at_the_fermi_level_percent": {"In 5p": 54, "In 5s": 18, "Ag 4d": 10, "the rest": 19}, "states_at_the_fermi_level_per_eV_per_atom_of_its_element": {"Ag 4d": 0.055, "In 5s": 0.13, "In 5p": 0.38}}, "ground_state": {"method": "r²SCAN", "program": "our DFT code", "energy_above_hull_meV_per_atom": 57, "magnetic_order": "none"}, "notes_on_the_results": {"notes": ["Within 1.5 eV of the Fermi level the density of states, per eV and atom and averaged over about 0.1 eV, is highest (0.33) at −0.80 eV. Within 1.5 eV of the Fermi level it is lowest (0.27) at +0.65 eV."]}, "run_times": {"this_property": ["Our DFT code, r²SCAN single point with density of states (9 atoms, 288 k-points, 1,904-point k-mesh for the density of states): 67 s on 16 vCPUs (AMD EPYC)."]}}